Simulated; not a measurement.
{"formula": "IrBi3", "space_group": "Im-3", "property": "electric field gradients and quadrupole couplings", "method": {"name": "r²SCAN+rVV10", "program": "dft", "known_error": "These runs use's own PAW data, which differ from the ground state's."}, "notes": ["Spin–orbit coupling is left out, which can move the gradients at and beside Ir and Bi. In our tests it moved some heavy elements' by next to nothing, and Bi's in Bi₂Se₃ by over half."], "caution": "Some of these results are doubtful; see the notes after them.", "structure": {"cell": {"a": 9.68}, "sites": [["Ir", "8c", 0.25, 0.25, 0.25], ["Bi", "24g", 0, 0.1564, 0.3364]], "relaxed_in": "r²SCAN+rVV10", "starting_structure": "a calculated one, made by putting other elements into a structure from the Materials Project or the Crystallography Open Database and relaxing it with the learned potential PET-OMat"}, "values": {"sites": {"Ir": {"Vzz_1e21_V_per_m2": -0.46, "asymmetry": 0.0, "isotope": "191Ir", "quadrupole_coupling_size_MHz": 9.14, "highest_NQR_line_MHz": 4.57}, "Bi": {"Vzz_1e21_V_per_m2": -35.0, "asymmetry": 0.76, "Vzz_axis": "along ⟨100⟩", "isotope": "209Bi", "quadrupole_coupling_size_MHz": 357, "highest_NQR_line_MHz": 56.7}}}, "ground_state": {"method": "r²SCAN+rVV10", "program": "dft", "energy_above_hull_meV_per_atom": 0, "magnetic_order": "none"}, "notes_on_the_results": {"notes": ["The gradients are for atoms at rest. Vzz is the tensor's principal value of largest size. A coupling is the size of eQVzz/h, for the isotope's tabulated quadrupole moment Q (Stone, IAEA, INDC(NDS)-0833, 2021, and for Bi arXiv:2503.19488).", "By Löwdin's projections in the DFT code, Bi's p orbital along the axis of Vzz holds 1.14 electrons, and the two across it 1.02 each on average. These counts move charge from anions to cations, so they compare only between sites with like neighbours, and to about 0.03 electron. In our tests an imbalance of under 0.2 electron followed the gradient poorly.", "The gradient at Ir is less sure than the known error says.", "At Ir, a coarser mesh of k-points may change the gradient by up to a quarter, or by 0.04 × 10²¹ V/m² where it is small.", "The remaining notes are on the crystal's structure and ground state.", "The ground state's bands, in r²SCAN+rVV10, touch or overlap only slightly, and that functional can close a real gap."]}, "run_times": {"this_property": ["r²SCAN+rVV10 single point with electric field gradients (16 atoms, 8×8×8 k-mesh): 1.9 min on 4 vCPUs (Intel Xeon).", "r²SCAN+rVV10 single point with electric field gradients on a coarser k-mesh as a check (16 atoms, 6×6×6 k-mesh): 57 s on 4 vCPUs (Intel Xeon).", "r²SCAN+rVV10 single point (16 atoms, 6×6×6 k-mesh): 19 s on 16 vCPUs (Intel Xeon).", "Together these used 17 vCPU-minutes."]}}